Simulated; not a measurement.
{"formula": "MgZn2O3", "space_group": "Imm2", "property": "elastic stiffness", "method": {"name": "r²SCAN, from the stresses under strains of about 1% with the atoms relaxed, at 0 K", "program": "dft", "known_error": "In our tests of r²SCAN on semiconductors and insulators without moments, the bulk modulus was typically 6% from the measured one (167 crystals), and the shear modulus 4%, mostly too high (57)."}, "notes": ["The constants are the independent ones, in Voigt's notation, with x along a and y in the plane of a and b.", "The first three moduli are a polycrystal's, as Hill's means of Reuss's and Voigt's bounds, and they give the sound speeds and the Debye temperature. The hydrostatic bulk modulus is a single crystal's, in the limit of zero pressure. The minimum conductivity is Cahill's estimate of what vibrations alone would carry in the same solid fully disordered, at high temperature, and isn't the crystal's.", "An elastically stable crystal can still have unstable vibrations.", "The remaining notes are on the crystal's structure and ground state.", "The gap of an oxide of Zn, Cd, In or tetravalent Sn in r²SCAN is often half the real one."], "caution": "Some of these results are doubtful; see the notes after them.", "values": {"bulk_modulus_GPa": 141, "shear_modulus_GPa": 44.0, "young_modulus_GPa": 120, "poisson_ratio": 0.36, "elastically_stable": true, "elastic_constants_GPa": {"C11": 224, "C12": 75.4, "C13": 127, "C22": 220, "C23": 127, "C33": 166, "C44": 72.1, "C55": 72.7, "C66": 21.0}, "density_g_per_cm3": 4.76, "hydrostatic_bulk_modulus_GPa": 141, "bulk_modulus_bounds_GPa": [141, 141], "shear_modulus_bounds_GPa": [36.2, 51.8], "universal_anisotropy_index": 2.2, "bulk_over_shear_modulus": 3.2, "young_moduli_along_x_y_z_GPa": [123, 119, 57.7], "linear_compressibilities_along_x_y_z_per_TPa": [2.25, 2.32, 2.52], "longitudinal_sound_speed_km_per_s": 6.47, "transverse_sound_speed_km_per_s": 3.04, "mean_sound_speed_km_per_s": 3.42, "debye_temperature_K": 447, "minimum_lattice_thermal_conductivity_W_per_m_K": 1.3}, "structure": {"cell": {"a": 3.231, "b": 9.662, "c": 4.536}, "sites": [["Mg", "2a", 0, 0, 0], ["Zn", "4d", 0, 0.3333, 0.9961], ["O", "2b", 0, 0.5, 0.7443], ["O", "4d", 0, 0.1656, 0.7481]], "relaxed_in": "r²SCAN", "starting_structure": "a calculated one from the Alexandria database"}, "ground_state": {"method": "r²SCAN", "program": "dft", "energy_above_hull_meV_per_atom": 47, "magnetic_order": "none"}, "notes_on_the_results": {"notes": ["The crystal is so anisotropic that its polycrystal's shear modulus, and what follows from that, is only a rough guide."]}, "run_times": {"this_property": ["r²SCAN relaxation in a fixed cell for the elastic constants, 6 runs (6 atoms, 243 k-points): from 7 s (3 steps) to 21 s (4 steps) on 4 vCPUs (AMD EPYC), summing to 75 s."]}}